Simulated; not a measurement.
{"formula": "CaZrS3", "space_group": "Pnma", "property": "point defect", "of": {"defect": "interstitial H"}, "method": {"name": "HSE06 supercell at one k-point, with the atoms held where r²SCAN left them after a search in PBEsol, and corrected for its size", "program": "VASP 6.6.1, with our DFT code for the band gap and the permittivities, and pydefect 0.10.1 for the correction", "known_error": "Hydrogen's levels were 0.09 eV from measured ones on average in eight semiconductors."}, "notes": ["Charges from +1 to −1 were calculated, in a supercell of 60 atoms whose images lie 9.6 Å apart. There, at one mean-value k-point, away from Γ, VASP relaxed twelve defect structures with PBEsol, and then, with r²SCAN, the best at each charge that the defect held. A relaxation stops, often at its first step in the second functional, once it is predicted to gain under 4 meV more in the first or 8 meV in the second, and that gain is counted. One that runs out of steps may have up to 50 meV left. The size correction (after Kumagai and Oba) uses a static permittivity of 45 to 46 by axis.", "Only its likeliest places were calculated, so a lower one may have been missed. Only the nearest neighbours are listed, so longer bonds may be left out.", "The remaining notes are on the crystal's structure and ground state.", "The gap in r²SCAN is typically 20 to 30% too narrow, by our tests."], "caution": "Some of these results are doubtful; see the notes after them.", "values": {"host_band_gap_eV": 2.03, "stable_charges": [1, -1], "further_charges_may_be_stable": true, "transition_levels": [{"charges": "+1/-1", "above_valence_band_eV": 1.97, "below_conduction_band_eV": 0.06}]}, "structure": {"cell": {"a": 7.056, "b": 9.623, "c": 6.556}, "sites": [["Ca", "4c", 0.0921, 0.25, 0.4671], ["Zr", "4a", 0, 0, 0], ["S", "4c", 0.4648, 0.25, 0.6253], ["S", "8d", 0.1904, 0.5635, 0.683]], "relaxed_in": "r²SCAN", "starting_structure": "a calculated one from the Materials Project"}, "ground_state": {"method": "r²SCAN", "program": "our DFT code", "energy_above_hull_meV_per_atom": 29, "magnetic_order": "none"}, "notes_on_the_results": {"notes": ["VASP then ran HSE06 on two of the defect's structures and on the perfect cell, with the atoms held. Those are the states that were stable in r²SCAN or might become so, and the hybrid hasn't tested any other charge. The valence-band top is the perfect cell's highest level, moved by r²SCAN's step from its k-point to the true top, and the gap of 2.0 eV is HSE06's by our DFT code.", "As the Fermi level rises through the gap, the defect's charge goes from +1 to −1. (+1/−1) lies 1.97 eV above the valence-band top and 0.06 eV below the conduction-band bottom. It takes more than one electron at once, but there the charge 0 lies 0.05 eV higher by a hydrogen-like estimate, so near that a negative U isn't shown.", "Counting from the valence-band top, the study from r²SCAN's energies, in the same gap, has (+1/−1) at 1.92 eV.", "At a charge of +1, it has 1 S at 1.36 Å. At a charge of −1, it has 2 Zr at 2.12 Å, 1 Ca at 2.28 Å and 1 S at 2.39 Å.", "The level (+1/−1) lies so near the conduction-band bottom that the charge −1 may not be stable."]}, "run_times": {"this_property": ["Our DFT code, r²SCAN single point (20 atoms, 24 k-points): 12 s on 4 vCPUs (AMD EPYC).", "Our DFT code, HSE06 single point with band energies (20 atoms, 24 k-points, bands at 5 k-points): 3.0 min on 16 vCPUs (AMD EPYC).", "Our DFT code, r²SCAN single point with band energies (20 atoms, 54 k-points, bands at 4 k-points): 20 s on 4 vCPUs (AMD EPYC).", "Our DFT code, r²SCAN DFPT Γ-point phonons, permittivity and Born charges with their ground state (20 atoms, 36 k-points, 210-point k-mesh for the density and further k-points of its own for the field's response): 2.6 min on 16 vCPUs (AMD EPYC).", "pydefect, finite-size charge corrections, 15 runs: 2 s each on 4 vCPUs, summing to 30 s.", "Its runs, timed or not, include those on the perfect crystal, and the semilocal search for the defect's structures."]}}